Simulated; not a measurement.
{"material": "amorphous Al₀.₆Ti₀.₄O₁.₇ on GaSb", "family": "amorphous insulators on silicon, germanium and other cubic channels", "design": {"channel": "GaSb", "host": "Al", "guest": "Ti", "share": 0.4, "nitrogen": 0}, "what": "one periodic stack of amorphous Al₀.₆Ti₀.₄O₁.₇ and GaSb(001), with two interfaces", "formula": "Al38Ga48Ti25O119Sb40", "method": "A stack is periodic, with two abrupt interfaces on GaSb(001), and has no native oxide, interlayer, hydrogen or fixed charge. Both of the channel's faces end in Ga. The insulator has just enough extra anions to take the electrons of the faces' cut bonds. The insulator was melted and quenched between the faces by the learned potential PET-MAD, with every mass set to 25 u, under restraints that keep the channel whole, its back bonds free of anions, the anions apart and the film unpolarised. Then r²SCAN relaxed it for up to about eight steps at one k-point, with the channel's inner planes held, and lined up the two sides by the potentials at their atoms. The insulator's edges are medians over 6 cells of the glass alone, which PET-MAD quenched and r²SCAN relaxed. They are from PBE0 with 1/ε∞ of exact exchange, in one snapshot of PET-MAD's zero-point and 300 K vibrations. The channel's edges are HSE06's at r²SCAN's lattice, with the valence edge raised as spin–orbit coupling raises r²SCAN's. The code is our DFT code, but for the channel's lattice and spin–orbit shift and the glass's ε∞, which are VASP's.", "check_against_measurements": {"summary": "This method failed its check, against internal photoemission from one group on 12 channels and photoemission from seven groups on silicon. Between channels, a change in the insulator's conduction edge over the channel's valence edge was 0.68 eV off (root mean square), where 0.5 was allowed and predicting no change gives 0.70. A change of insulator was 0.69 eV off for electrons, against 0.64, and 0.87 for holes, against 0.92. Without silica, both were about twice as far off as predicting no change. Against internal photoemission, the conduction edges of insulators other than silica lay 0.5 eV too low on silicon, on average, and 0.5 eV too high on germanium. Barriers for holes were 0.7 eV too high on average, and Al₂O₃'s and HfO₂'s on silicon 0.9 to 2.3 eV too high. Nine of the alloy channels weren't compared, SiGe among them. The channel's gap, which the barrier for electrons subtracts, is unchecked, as are the density, the permittivity and the bonds.", "properties": {}}, "caveats": ["The potential feels no long-range field, and it sets where the ions near the interface end up, and so the interface's dipole. Melting eight pairs again in r²SCAN moved their mean barriers by up to 0.7 eV, and the standard errors leave that out.", "A stack has a gap if r²SCAN gives it over 0.3 eV at its one k-point. The others are averaged in, and the mean is unsound if they are the majority.", "By our own rule, a cell is partly crystallised if its cations' strongest Bragg peak is over half a perfect crystal's. Glassy ones have 0.15 to 0.4 of it, and some lie between.", "The hybrid's gaps of these glasses can miss those of real films by about 2 eV either way. Silica's is 9.9 eV against a measured 8.9 (Afanas'ev and Stesmans, 2000)."], "against_photoemission": "This very pair wasn't compared. In the check's Al₂O₃ on GaSb, the insulator's conduction edge over the channel's valence edge is within 0.1 eV of one group's measured value, and the barrier for holes is 1.14 eV above what follows from that group's gap of the insulator. This design may miss by another amount.", "this_stack": {"electron_barrier_ev": 1.196, "hole_barrier_ev": 4.14, "r2scan_gap_at_one_k_point_ev": 0.522}, "mean_of_all_stacks": {"electron_barrier_ev": 1.525, "hole_barrier_ev": 3.812, "percent_with_a_gap": 100.0}, "partly_crystallised": false, "strongest_bragg_peak_of_the_cations": 0.139, "mean_atom_of_the_channel_faces": {"bonds_to_insulator_anions": 2.062, "bonds_to_insulator_cations": 0.375, "bonds_along_the_face": 0.0, "share_with_under_four_bonds": 0.0}, "largest_force_left_ev_angstrom": 2.003, "quench_ps": 13.8, "structure_from_learned_potential": {"lattice_angstrom": [[12.272, 0.0, 0.0], [0.0, 12.272, 0.0], [0.0, 0.0, 33.734]], "sites_fractional": [["Ga", 0.997, 0.0046, 0.4575], ["Ga", 0.2586, 0.2676, 0.4577], ["Ga", 0.9533, 0.4805, 0.4601], ["Ga", 0.2964, 0.7821, 0.4567], ["Ga", 0.4971, 0.0073, 0.4484], ["Ga", 0.76, 0.2758, 0.449], ["Ga", 0.5401, 0.5531, 0.4555], ["Ga", 0.7915, 0.8007, 0.455], ["Sb", 0.1148, 0.382, 0.4151], ["Sb", 0.3625, 0.1294, 0.408], ["Sb", 0.1296, 0.8749, 0.4143], ["Sb", 0.3876, 0.6387, 0.408], ["Sb", 0.6145, 0.3861, 0.4098], ["Sb", 0.8808, 0.1333, 0.4093], ["Sb", 0.6296, 0.8772, 0.4087], ["Sb", 0.8757, 0.6339, 0.4122], ["Ga", 0.0061, 0.2554, 0.3644], ["Ga", 0.2461, 0.9969, 0.3646], ["Ga", 0.0055, 0.7525, 0.3657], ["Ga", 0.2505, 0.5022, 0.3673], ["Ga", 0.4958, 0.2506, 0.3648], ["Ga", 0.7532, 0.0049, 0.3646], ["Ga", 0.508, 0.7548, 0.3617], ["Ga", 0.7488, 0.5032, 0.3653], ["Sb", 0.125, 0.125, 0.3183], ["Sb", 0.375, 0.375, 0.3183], ["Sb", 0.125, 0.625, 0.3183], ["Sb", 0.375, 0.875, 0.3183], ["Sb", 0.625, 0.125, 0.3183], ["Sb", 0.875, 0.375, 0.3183], ["Sb", 0.625, 0.625, 0.3183], ["Sb", 0.875, 0.875, 0.3183], ["Ga", 0.0, 0.0, 0.2728], ["Ga", 0.25, 0.25, 0.2728], ["Ga", 0.0, 0.5, 0.2728], ["Ga", 0.25, 0.75, 0.2728], ["Ga", 0.5, 0.0, 0.2728], ["Ga", 0.75, 0.25, 0.2728], ["Ga", 0.5, 0.5, 0.2728], ["Ga", 0.75, 0.75, 0.2728], ["Sb", 0.125, 0.375, 0.2274], ["Sb", 0.375, 0.125, 0.2274], ["Sb", 0.125, 0.875, 0.2274], ["Sb", 0.375, 0.625, 0.2274], ["Sb", 0.625, 0.375, 0.2274], ["Sb", 0.875, 0.125, 0.2274], ["Sb", 0.625, 0.875, 0.2274], ["Sb", 0.875, 0.625, 0.2274], ["Ga", 0.0, 0.25, 0.1819], ["Ga", 0.25, 0.0, 0.1819], ["Ga", 0.0, 0.75, 0.1819], ["Ga", 0.25, 0.5, 0.1819], ["Ga", 0.5, 0.25, 0.1819], ["Ga", 0.75, 0.0, 0.1819], ["Ga", 0.5, 0.75, 0.1819], ["Ga", 0.75, 0.5, 0.1819], ["Sb", 0.125, 0.125, 0.1364], ["Sb", 0.375, 0.375, 0.1364], ["Sb", 0.125, 0.625, 0.1364], ["Sb", 0.375, 0.875, 0.1364], ["Sb", 0.625, 0.125, 0.1364], ["Sb", 0.875, 0.375, 0.1364], ["Sb", 0.625, 0.625, 0.1364], ["Sb", 0.875, 0.875, 0.1364], ["Ga", 0.0051, 0.9943, 0.0901], ["Ga", 0.2517, 0.2502, 0.0884], ["Ga", 0.0117, 0.4876, 0.0906], ["Ga", 0.2522, 0.7489, 0.0923], ["Ga", 0.4895, 0.0091, 0.0912], ["Ga", 0.7593, 0.249, 0.0882], ["Ga", 0.5121, 0.4859, 0.0938], ["Ga", 0.7556, 0.7489, 0.0917], ["Sb", 0.1147, 0.3521, 0.043], ["Sb", 0.3781, 0.1292, 0.037], ["Sb", 0.1335, 0.8698, 0.043], ["Sb", 0.3764, 0.6078, 0.0567], ["Sb", 0.6345, 0.3776, 0.0423], ["Sb", 0.8975, 0.1266, 0.0428], ["Sb", 0.6145, 0.873, 0.054], ["Sb", 0.8863, 0.6224, 0.0474], ["Ga", 0.0123, 0.1655, 0.9715], ["Ga", 0.235, 0.0053, 0.9927], ["Ga", 0.0424, 0.7055, 0.002], ["Ga", 0.2482, 0.4927, 0.011], ["Ga", 0.5354, 0.2388, 0.9925], ["Ga", 0.7272, 0.0144, 0.0157], ["Ga", 0.5038, 0.7261, 0.0146], ["Ga", 0.7339, 0.5408, 0.0021], ["O", 0.5456, 0.3617, 0.6209], ["O", 0.3839, 0.9003, 0.4718], ["O", 0.8839, 0.1469, 0.9448], ["O", 0.9066, 0.8911, 0.5687], ["O", 0.2968, 0.41, 0.8051], ["Ti", 0.5259, 0.828, 0.5924], ["O", 0.5273, 0.559, 0.9308], ["O", 0.7158, 0.0096, 0.8974], ["Al", 0.1167, 0.2252, 0.847], ["O", 0.7134, 0.2437, 0.5022], ["O", 0.6654, 0.3847, 0.5615], ["O", 0.0697, 0.0654, 0.5829], ["O", 0.7661, 0.7837, 0.5114], ["O", 0.6509, 0.6146, 0.4856], ["O", 0.9923, 0.2068, 0.6413], ["O", 0.6804, 0.208, 0.9074], ["Al", 0.6454, 0.6374, 0.9417], ["O", 0.829, 0.3971, 0.4763], ["Ti", 0.4101, 0.3923, 0.6473], ["O", 0.0464, 0.8701, 0.7221], ["O", 0.5785, 0.6632, 0.858], ["Ti", 0.1813, 0.0067, 0.9044], ["Al", 0.7506, 0.2978, 0.7393], ["O", 0.8631, 0.0224, 0.7504], ["Ti", 0.5263, 0.1508, 0.7516], ["Ti", 0.8481, 0.209, 0.6445], ["O", 0.0502, 0.3672, 0.7444], ["O", 0.2575, 0.6974, 0.9169], ["O", 0.3499, 0.2502, 0.6523], ["Al", 0.9993, 0.9693, 0.7548], ["O", 0.6159, 0.7271, 0.5705], ["O", 0.4267, 0.3223, 0.5489], ["Ti", 0.9537, 0.9905, 0.6032], ["Al", 0.3392, 0.8043, 0.9401], ["O", 0.6719, 0.9966, 0.6991], ["O", 0.4367, 0.8313, 0.9032], ["O", 0.0278, 0.7119, 0.8596], ["Al", 0.2844, 0.9187, 0.8197], ["O", 0.1513, 0.5954, 0.9878], ["Al", 0.8285, 0.5901, 0.8113], ["O", 0.2842, 0.4205, 0.6085], ["Al", 0.558, 0.9023, 0.7987], ["O", 0.5529, 0.451, 0.8126], ["Al", 0.6845, 0.0669, 0.5914], ["O", 0.7628, 0.9583, 0.9664], ["Al", 0.1475, 0.6231, 0.9368], ["O", 0.3425, 0.5062, 0.8853], ["O", 0.1257, 0.1051, 0.8721], ["Ti", 0.0635, 0.4845, 0.7074], ["O", 0.4123, 0.9961, 0.6621], ["Al", 0.7549, 0.8848, 0.9214], ["Al", 0.8643, 0.4889, 0.644], ["O", 0.8813, 0.9199, 0.4785], ["O", 0.402, 0.8695, 0.7928], ["O", 0.266, 0.705, 0.7546], ["O", 0.6247, 0.6564, 0.9942], ["O", 0.0613, 0.4274, 0.815], ["O", 0.2084, 0.3158, 0.8754], ["Al", 0.191, 0.1108, 0.7631], ["O", 0.4598, 0.5293, 0.5014], ["O", 0.8926, 0.3577, 0.5528], ["Ti", 0.4309, 0.4538, 0.9282], ["O", 0.2762, 0.7038, 0.5008], ["O", 0.6536, 0.1363, 0.9869], ["Al", 0.8252, 0.9085, 0.5273], ["O", 0.8296, 0.0857, 0.6076], ["Al", 0.8213, 0.9838, 0.8001], ["O", 0.8694, 0.8325, 0.9024], ["O", 0.0673, 0.2987, 0.9545], ["O", 0.1359, 0.4347, 0.6659], ["O", 0.6586, 0.1421, 0.6389], ["Ti", 0.237, 0.3526, 0.5612], ["O", 0.4349, 0.392, 0.7021], ["O", 0.9238, 0.4799, 0.6907], ["O", 0.6977, 0.6056, 0.792], ["O", 0.4144, 0.544, 0.6498], ["O", 0.4121, 0.7843, 0.632], ["Ti", 0.3372, 0.1287, 0.6805], ["O", 0.2024, 0.4919, 0.7476], ["O", 0.9012, 0.53, 0.8501], ["Al", 0.7316, 0.7548, 0.7765], ["O", 0.1934, 0.5883, 0.8277], ["O", 0.5696, 0.7561, 0.7795], ["O", 0.2244, 0.8604, 0.6904], ["O", 0.3896, 0.3367, 0.4618], ["O", 0.0621, 0.0744, 0.4992], ["Al", 0.5265, 0.3141, 0.8248], ["O", 0.6498, 0.0806, 0.4578], ["Al", 0.7727, 0.3618, 0.5252], ["Al", 0.1158, 0.9674, 0.6872], ["O", 0.6464, 0.3939, 0.73], ["Ti", 0.6383, 0.1057, 0.5085], ["Ti", 0.5538, 0.6017, 0.8112], ["O", 0.0058, 0.5278, 0.5075], ["O", 0.2686, 0.0262, 0.5342], ["O", 0.6043, 0.9517, 0.6129], ["O", 0.0382, 0.7158, 0.9454], ["Al", 0.1404, 0.7605, 0.7308], ["Ti", 0.2875, 0.6702, 0.8586], ["Ti", 0.0437, 0.5545, 0.8504], ["Ti", 0.7461, 0.1083, 0.9414], ["O", 0.8421, 0.7322, 0.8156], ["O", 0.4416, 0.3211, 0.8685], ["O", 0.821, 0.7374, 0.737], ["O", 0.7965, 0.0938, 0.8283], ["Al", 0.3182, 0.391, 0.8561], ["O", 0.2157, 0.2494, 0.5119], ["O", 0.3118, 0.988, 0.8653], ["Ti", 0.35, 0.644, 0.6191], ["O", 0.9761, 0.5253, 0.612], ["Al", 0.9762, 0.785, 0.8166], ["O", 0.3326, 0.4626, 0.9665], ["O", 0.5009, 0.144, 0.6984], ["O", 0.3968, 0.7723, 0.9836], ["Ti", 0.2911, 0.5653, 0.7804], ["O", 0.1986, 0.9929, 0.7907], ["Al", 0.4011, 0.3989, 0.5063], ["O", 0.4469, 0.5688, 0.7584], ["Al", 0.7621, 0.0841, 0.723], ["Al", 0.6811, 0.4214, 0.6134], ["Al", 0.4443, 0.9728, 0.884], ["O", 0.1582, 0.2286, 0.7958], ["O", 0.4465, 0.883, 0.5558], ["O", 0.7243, 0.0082, 0.5406], ["O", 0.4993, 0.305, 0.943], ["Al", 0.9994, 0.7939, 0.9037], ["O", 0.6545, 0.7753, 0.9202], ["O", 0.3904, 0.632, 0.57], ["O", 0.8129, 0.2068, 0.6993], ["O", 0.0939, 0.8987, 0.8987], ["O", 0.5878, 0.1986, 0.8443], ["O", 0.3043, 0.1443, 0.7329], ["O", 0.8107, 0.5618, 0.5466], ["O", 0.0108, 0.9582, 0.65], ["O", 0.2003, 0.6302, 0.6211], ["O", 0.5245, 0.0314, 0.7786], ["O", 0.9173, 0.5501, 0.7715], ["O", 0.3941, 0.6498, 0.8204], ["Ti", 0.5114, 0.4215, 0.7451], ["Al", 0.5288, 0.2197, 0.8988], ["Al", 0.7009, 0.1226, 0.8623], ["O", 0.4923, 0.0551, 0.5043], ["Al", 0.5492, 0.2951, 0.5716], ["O", 0.1079, 0.4263, 0.5693], ["O", 0.4849, 0.2842, 0.7754], ["Al", 0.3878, 0.9634, 0.519], ["O", 0.1944, 0.0813, 0.6605], ["Ti", 0.0855, 0.3575, 0.9077], ["Ti", 0.1358, 0.4989, 0.6176], ["O", 0.1301, 0.0742, 0.959], ["O", 0.4373, 0.808, 0.7125], ["O", 0.2796, 0.4649, 0.5244], ["O", 0.8342, 0.3358, 0.7769], ["O", 0.8032, 0.3466, 0.632], ["O", 0.0937, 0.5194, 0.9031], ["O", 0.2426, 0.7954, 0.8419], ["Ti", 0.9514, 0.4891, 0.5544], ["Al", 0.9441, 0.6724, 0.7425], ["O", 0.7574, 0.5536, 0.9494], ["O", 0.6015, 0.164, 0.5649], ["O", 0.0616, 0.643, 0.7107], ["O", 0.1935, 0.2205, 0.5858], ["O", 0.2802, 0.9353, 0.9459], ["O", 0.7083, 0.8958, 0.792], ["Al", 0.5592, 0.7876, 0.881], ["Al", 0.3611, 0.8646, 0.6734], ["Ti", 0.1596, 0.1179, 0.5357], ["Al", 0.1658, 0.3742, 0.7803], ["Ti", 0.4193, 0.7513, 0.7587], ["Al", 0.1187, 0.1525, 0.623], ["O", 0.0052, 0.2899, 0.8734], ["O", 0.482, 0.0893, 0.9076], ["O", 0.5505, 0.91, 0.8518], ["O", 0.0459, 0.7312, 0.7761], ["O", 0.6774, 0.1739, 0.7521], ["Al", 0.9495, 0.4098, 0.779], ["O", 0.7364, 0.5382, 0.6319], ["Ti", 0.7045, 0.6576, 0.532], ["O", 0.9567, 0.9236, 0.8041], ["Al", 0.3415, 0.5984, 0.5228], ["Ti", 0.5765, 0.0426, 0.6635], ["O", 0.0854, 0.0665, 0.7306]]}, "structure_after_r2scan": {"lattice_angstrom": [[12.272, 0.0, 0.0], [0.0, 12.272, 0.0], [0.0, 0.0, 33.734]], "sites_fractional": [["Ga", 0.9901, 0.9993, 0.4561], ["Ga", 0.255, 0.2589, 0.4556], ["Ga", 0.9512, 0.4764, 0.4581], ["Ga", 0.2827, 0.7727, 0.4547], ["Ga", 0.475, 0.9854, 0.4448], ["Ga", 0.7578, 0.2714, 0.4486], ["Ga", 0.53, 0.5439, 0.4524], ["Ga", 0.7898, 0.7951, 0.4537], ["Sb", 0.1135, 0.3799, 0.415], ["Sb", 0.3577, 0.1238, 0.406], ["Sb", 0.1236, 0.8726, 0.4137], ["Sb", 0.3838, 0.6374, 0.4062], ["Sb", 0.6135, 0.381, 0.4086], ["Sb", 0.881, 0.1349, 0.409], ["Sb", 0.6296, 0.8795, 0.4093], ["Sb", 0.8735, 0.6321, 0.4115], ["Ga", 0.0067, 0.2551, 0.3637], ["Ga", 0.2405, 0.9919, 0.3631], ["Ga", 0.0031, 0.7501, 0.3648], ["Ga", 0.2486, 0.5, 0.3666], ["Ga", 0.4936, 0.2482, 0.364], ["Ga", 0.754, 0.0068, 0.3644], ["Ga", 0.5089, 0.7554, 0.3617], ["Ga", 0.7468, 0.5018, 0.3648], ["Sb", 0.125, 0.125, 0.3183], ["Sb", 0.375, 0.375, 0.3183], ["Sb", 0.125, 0.625, 0.3183], ["Sb", 0.375, 0.875, 0.3183], ["Sb", 0.625, 0.125, 0.3183], ["Sb", 0.875, 0.375, 0.3183], ["Sb", 0.625, 0.625, 0.3183], ["Sb", 0.875, 0.875, 0.3183], ["Ga", 0.0, 0.0, 0.2728], ["Ga", 0.25, 0.25, 0.2728], ["Ga", 0.0, 0.5, 0.2728], ["Ga", 0.25, 0.75, 0.2728], ["Ga", 0.5, 0.0, 0.2728], ["Ga", 0.75, 0.25, 0.2728], ["Ga", 0.5, 0.5, 0.2728], ["Ga", 0.75, 0.75, 0.2728], ["Sb", 0.125, 0.375, 0.2274], ["Sb", 0.375, 0.125, 0.2274], ["Sb", 0.125, 0.875, 0.2274], ["Sb", 0.375, 0.625, 0.2274], ["Sb", 0.625, 0.375, 0.2274], ["Sb", 0.875, 0.125, 0.2274], ["Sb", 0.625, 0.875, 0.2274], ["Sb", 0.875, 0.625, 0.2274], ["Ga", 0.0, 0.25, 0.1819], ["Ga", 0.25, 0.0, 0.1819], ["Ga", 0.0, 0.75, 0.1819], ["Ga", 0.25, 0.5, 0.1819], ["Ga", 0.5, 0.25, 0.1819], ["Ga", 0.75, 0.0, 0.1819], ["Ga", 0.5, 0.75, 0.1819], ["Ga", 0.75, 0.5, 0.1819], ["Sb", 0.125, 0.125, 0.1364], ["Sb", 0.375, 0.375, 0.1364], ["Sb", 0.125, 0.625, 0.1364], ["Sb", 0.375, 0.875, 0.1364], ["Sb", 0.625, 0.125, 0.1364], ["Sb", 0.875, 0.375, 0.1364], ["Sb", 0.625, 0.625, 0.1364], ["Sb", 0.875, 0.875, 0.1364], ["Ga", 0.002, 0.9953, 0.0894], ["Ga", 0.2464, 0.2534, 0.0885], ["Ga", 0.0081, 0.49, 0.0913], ["Ga", 0.2493, 0.7515, 0.0929], ["Ga", 0.4863, 0.0105, 0.0907], ["Ga", 0.7542, 0.2523, 0.0875], ["Ga", 0.5086, 0.4884, 0.0932], ["Ga", 0.75, 0.7531, 0.0915], ["Sb", 0.1026, 0.3499, 0.0435], ["Sb", 0.3641, 0.124, 0.0355], ["Sb", 0.1247, 0.8643, 0.0417], ["Sb", 0.3702, 0.6105, 0.0564], ["Sb", 0.6279, 0.378, 0.0399], ["Sb", 0.8854, 0.1205, 0.0406], ["Sb", 0.6057, 0.8718, 0.0516], ["Sb", 0.8762, 0.62, 0.0477], ["Ga", 0.9831, 0.149, 0.9691], ["Ga", 0.2202, 0.9961, 0.9896], ["Ga", 0.0306, 0.6981, 0.0024], ["Ga", 0.2358, 0.4938, 0.0147], ["Ga", 0.522, 0.2324, 0.9946], ["Ga", 0.716, 0.0113, 0.0118], ["Ga", 0.4931, 0.7254, 0.0121], ["Ga", 0.7281, 0.5413, 0.9999], ["O", 0.5385, 0.3466, 0.6193], ["O", 0.3737, 0.8899, 0.4709], ["O", 0.8571, 0.1406, 0.9385], ["O", 0.9027, 0.8789, 0.5681], ["O", 0.2783, 0.392, 0.8089], ["Ti", 0.5292, 0.8204, 0.5907], ["O", 0.5116, 0.5521, 0.9324], ["O", 0.6885, 0.9963, 0.8918], ["Al", 0.095, 0.2042, 0.8465], ["O", 0.6996, 0.2517, 0.5005], ["O", 0.6556, 0.3749, 0.5609], ["O", 0.066, 0.0485, 0.5825], ["O", 0.7653, 0.7709, 0.5099], ["O", 0.6386, 0.6129, 0.4821], ["O", 0.9846, 0.1934, 0.6381], ["O", 0.6436, 0.1918, 0.8965], ["Al", 0.6274, 0.6332, 0.9415], ["O", 0.8281, 0.3931, 0.473], ["Ti", 0.4021, 0.3787, 0.6425], ["O", 0.0679, 0.846, 0.7278], ["O", 0.558, 0.6484, 0.8566], ["Ti", 0.1476, 0.9912, 0.9045], ["Al", 0.7484, 0.269, 0.7386], ["O", 0.8723, 0.9974, 0.7512], ["Ti", 0.5379, 0.1315, 0.7578], ["Ti", 0.8405, 0.1934, 0.6427], ["O", 0.0361, 0.3482, 0.7441], ["O", 0.2302, 0.6832, 0.9133], ["O", 0.3543, 0.2334, 0.6509], ["Al", 0.0146, 0.9488, 0.7596], ["O", 0.6135, 0.7146, 0.5683], ["O", 0.4203, 0.3103, 0.5474], ["Ti", 0.9488, 0.976, 0.6033], ["Al", 0.3161, 0.7894, 0.9366], ["O", 0.6824, 0.9791, 0.6946], ["O", 0.395, 0.8084, 0.8928], ["O", 0.0004, 0.6886, 0.8618], ["Al", 0.2363, 0.9151, 0.8168], ["O", 0.1408, 0.5916, 0.9873], ["Al", 0.7971, 0.5608, 0.8107], ["O", 0.2754, 0.4021, 0.6067], ["Al", 0.5616, 0.8886, 0.7982], ["O", 0.5417, 0.4288, 0.8213], ["Al", 0.6791, 0.0551, 0.5897], ["O", 0.7411, 0.9556, 0.961], ["Al", 0.1238, 0.6075, 0.9362], ["O", 0.3353, 0.4635, 0.8896], ["O", 0.0877, 0.0809, 0.8694], ["Ti", 0.0517, 0.4592, 0.7061], ["O", 0.4176, 0.9914, 0.6617], ["Al", 0.7273, 0.8757, 0.9176], ["Al", 0.858, 0.469, 0.6413], ["O", 0.8793, 0.9101, 0.4778], ["O", 0.3464, 0.8694, 0.787], ["O", 0.2478, 0.6772, 0.7547], ["O", 0.6174, 0.6557, 0.9937], ["O", 0.0451, 0.4169, 0.8132], ["O", 0.193, 0.283, 0.8759], ["Al", 0.1658, 0.1069, 0.7581], ["O", 0.4537, 0.5204, 0.4997], ["O", 0.8868, 0.3438, 0.5492], ["Ti", 0.418, 0.4423, 0.9342], ["O", 0.2649, 0.69, 0.4977], ["O", 0.6365, 0.1323, 0.9814], ["Al", 0.8214, 0.8978, 0.5264], ["O", 0.824, 0.0712, 0.6069], ["Al", 0.8207, 0.9624, 0.7997], ["O", 0.8409, 0.816, 0.9], ["O", 0.0455, 0.2803, 0.9537], ["O", 0.1301, 0.4179, 0.6647], ["O", 0.6549, 0.1352, 0.638], ["Ti", 0.2315, 0.3368, 0.5574], ["O", 0.427, 0.3845, 0.6973], ["O", 0.9137, 0.454, 0.6885], ["O", 0.6672, 0.5837, 0.7891], ["O", 0.4138, 0.5314, 0.6434], ["O", 0.4165, 0.7757, 0.6291], ["Ti", 0.33, 0.1155, 0.6803], ["O", 0.1934, 0.4711, 0.7483], ["O", 0.8797, 0.5058, 0.8479], ["Al", 0.7088, 0.7321, 0.7754], ["O", 0.1766, 0.5729, 0.8312], ["O", 0.5452, 0.7513, 0.779], ["O", 0.2247, 0.8675, 0.6748], ["O", 0.3863, 0.3267, 0.4605], ["O", 0.0588, 0.0638, 0.4986], ["Al", 0.5149, 0.2892, 0.8222], ["O", 0.6816, 0.0719, 0.4596], ["Al", 0.7638, 0.3751, 0.5232], ["Al", 0.1126, 0.9495, 0.6852], ["O", 0.6419, 0.3622, 0.729], ["Ti", 0.6418, 0.1008, 0.5048], ["Ti", 0.5296, 0.5732, 0.8128], ["O", 0.0006, 0.5205, 0.5068], ["O", 0.2706, 0.0192, 0.5328], ["O", 0.6044, 0.9412, 0.6121], ["O", 0.0128, 0.6973, 0.9455], ["Al", 0.1123, 0.7157, 0.7409], ["Ti", 0.2578, 0.6772, 0.8551], ["Ti", 0.022, 0.5339, 0.8513], ["Ti", 0.7202, 0.0999, 0.9353], ["O", 0.8133, 0.7026, 0.8151], ["O", 0.4259, 0.2715, 0.8628], ["O", 0.7962, 0.7117, 0.7356], ["O", 0.7908, 0.0711, 0.8277], ["Al", 0.3075, 0.3556, 0.8587], ["O", 0.2099, 0.2385, 0.5104], ["O", 0.2784, 0.9786, 0.8607], ["Ti", 0.346, 0.6374, 0.617], ["O", 0.9704, 0.5077, 0.6103], ["Al", 0.947, 0.7546, 0.8185], ["O", 0.3206, 0.4516, 0.972], ["O", 0.5056, 0.1308, 0.7045], ["O", 0.3996, 0.7622, 0.9741], ["Ti", 0.2852, 0.5391, 0.7827], ["O", 0.1437, 0.9904, 0.789], ["Al", 0.3987, 0.3889, 0.5049], ["O", 0.4338, 0.5297, 0.7635], ["Al", 0.7749, 0.0572, 0.7213], ["Al", 0.6725, 0.4082, 0.6119], ["Al", 0.4104, 0.9551, 0.8785], ["O", 0.1373, 0.2148, 0.7951], ["O", 0.4518, 0.878, 0.5536], ["O", 0.723, 0.999, 0.5395], ["O", 0.4774, 0.2894, 0.9433], ["Al", 0.9697, 0.7744, 0.9048], ["O", 0.6239, 0.7697, 0.918], ["O", 0.3782, 0.6244, 0.5674], ["O", 0.8142, 0.1855, 0.6982], ["O", 0.0657, 0.8783, 0.9002], ["O", 0.5818, 0.1632, 0.8214], ["O", 0.2845, 0.1345, 0.7316], ["O", 0.7912, 0.5296, 0.5386], ["O", 0.0009, 0.9418, 0.6508], ["O", 0.1963, 0.6134, 0.6204], ["O", 0.5112, 0.9978, 0.7719], ["O", 0.8782, 0.5178, 0.7693], ["O", 0.3714, 0.6446, 0.8191], ["Ti", 0.5034, 0.3962, 0.7403], ["Al", 0.4966, 0.1974, 0.9023], ["Al", 0.6787, 0.1038, 0.8543], ["O", 0.4947, 0.0439, 0.4977], ["Al", 0.5443, 0.2814, 0.5695], ["O", 0.1027, 0.413, 0.5668], ["O", 0.4693, 0.2738, 0.7717], ["Al", 0.39, 0.9571, 0.5174], ["O", 0.1908, 0.0788, 0.6586], ["Ti", 0.0728, 0.3384, 0.9079], ["Ti", 0.1326, 0.4827, 0.6161], ["O", 0.1067, 0.0602, 0.9562], ["O", 0.4145, 0.7944, 0.7116], ["O", 0.2746, 0.4523, 0.5225], ["O", 0.8271, 0.3022, 0.778], ["O", 0.7946, 0.3306, 0.6295], ["O", 0.0743, 0.499, 0.9037], ["O", 0.1917, 0.7882, 0.8347], ["Ti", 0.9515, 0.47, 0.5526], ["Al", 0.912, 0.6369, 0.7417], ["O", 0.7442, 0.554, 0.9465], ["O", 0.5952, 0.1508, 0.5637], ["O", 0.0367, 0.6149, 0.7128], ["O", 0.1853, 0.208, 0.5834], ["O", 0.2593, 0.9216, 0.9421], ["O", 0.7046, 0.8763, 0.7915], ["Al", 0.5295, 0.7717, 0.8786], ["Al", 0.3612, 0.8592, 0.669], ["Ti", 0.156, 0.1044, 0.5349], ["Al", 0.1507, 0.36, 0.7812], ["Ti", 0.39, 0.7544, 0.76], ["Al", 0.1126, 0.1408, 0.6211], ["O", 0.9899, 0.2802, 0.872], ["O", 0.453, 0.0651, 0.9047], ["O", 0.5236, 0.8942, 0.8485], ["O", 0.012, 0.6893, 0.779], ["O", 0.6868, 0.1402, 0.7517], ["Al", 0.9336, 0.3874, 0.7792], ["O", 0.7319, 0.5235, 0.6301], ["Ti", 0.6969, 0.645, 0.5282], ["O", 0.9476, 0.8915, 0.8059], ["Al", 0.333, 0.5874, 0.52], ["Ti", 0.5775, 0.0382, 0.6654], ["O", 0.0717, 0.0496, 0.7244]]}, "definitions": "The barrier for holes is the channel's valence edge less the insulator's, and that for electrons is the insulator's conduction edge less the channel's. By our own rule, the glass's valence edge passes over one filled level for every 20 anions, which in oxides usually puts it 0.2 to 0.7 eV under the highest, and with nitrogen can put it further. Its conduction edge passes over up to as many empty levels that are spread over fewer than ten atoms.", "run_times": ["r²SCAN and HSE06 on the channel's crystal in our DFT code (8 atoms): 64 s on 16 vCPUs (AMD EPYC).", "melt, quench and vibrations of the glass with PET-MAD, 6 runs (116 atoms): 2,642 to 3,675 s each on 4 vCPUs (AMD EPYC).", "r²SCAN relaxation of the glass in our DFT code, 6 runs (116 atoms): 158 to 396 s each on 16 vCPUs (AMD EPYC, Intel Xeon).", "levels of the glass in our DFT code, once with HSE06 and twice with dielectric-dependent PBE0, 6 runs (116 atoms): 231 to 496 s each on 16 vCPUs (AMD EPYC, Intel Xeon).", "melt and quench of the insulator on the channel with PET-MAD, 10 runs (270 atoms): 803 to 1,779 s each on 16 vCPUs (AMD EPYC, Intel Xeon).", "r²SCAN relaxation of the stack in our DFT code, 10 runs (270 atoms): 273 to 785 s each on 16 vCPUs (AMD EPYC, Intel Xeon)."]}